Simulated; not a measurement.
{"formula": "As2Se2S", "space_group": "C2/m", "property": "point defect", "of": {"defect": "Se vacancy", "site": ["Se", "4i", 0.4758, 0, 0.7204]}, "method": {"name": "r²SCAN+rVV10 supercell at one k-point, searched from several starting structures in PBEsol, corrected for its size, and set against HSE06's band edges", "program": "VASP 6.6.1, with our DFT code for the band edges and the permittivity, and pydefect 0.10.1 for the correction", "known_error": "Seven anion vacancies' levels were 0.6 eV from measured ones on average; formation energies were 0.5 eV off for Schottky and Frenkel pairs, nearly all in halides, and a like calculation of neutral oxygen vacancies was 0.8 eV off."}, "notes": ["Charges from +2 to −2 were calculated, in a supercell of 50 atoms whose images lie 9.5 Å apart. There, at one mean-value k-point, away from Γ, VASP relaxed 15 defect structures with PBEsol, and then, with r²SCAN+rVV10, the best at each charge that the defect held. A relaxation stops, often at its first step in the second functional, once it is predicted to gain under 4 meV more in the first or 8 meV in the second, and that gain is counted. One that runs out of steps may have up to 50 meV left. The size correction (after Kumagai and Oba) uses a static permittivity of 11 to 180 by axis. Of two sites it is on the one that is lowest at a charge of +2, by 0.41 eV in PBEsol. Its other charges were started only there, and on another site its levels may differ.", "Only the nearest neighbours are listed, so longer bonds may be left out."], "caution": "Some of these results are doubtful; see the notes after them.", "values": {"host_band_gap_eV": 1.11, "stable_charges": [2, -2], "further_charges_may_be_stable": true, "transition_levels": [{"charges": "+2/-2", "above_valence_band_eV": 0.55, "below_conduction_band_eV": 0.56}], "formation_energy_with_fermi_level_at_valence_band_top_eV": {"+2": 0.0, "+1": 0.69, "0": 1.18, "-1": 1.96, "-2": 2.18}, "formation_energy_with_fermi_level_in_mid_gap_eV": 1.07, "growth_for_these_energies": {"favours_the_defect": "most", "chemical_potentials_from_elements_at_0_K_eV": {"Se": -0.2}, "in_equilibrium_with": ["the phases into which the crystal would decompose, in its place", "solid As₂SeS₂ from our own calculations", "solid As₄S₄ from the Materials Project"]}, "opposite_growth": {"chemical_potentials_from_elements_at_0_K_eV": {"Se": 0.0}, "in_equilibrium_with": ["the phases into which the crystal would decompose, in its place", "elemental Se"], "adds_to_formation_energy_eV": 0.2}, "capture_of_a_carrier": {"charge_before": 1, "captures": "hole", "zero_phonon_line_eV": 0.69, "relaxation_energy_eV": 0.53, "mean_phonon_energy_meV": 11, "huang_rhys_factor": 48.4, "classical_barrier_to_nonradiative_capture_eV": 0.01, "emission_peak_if_radiative_eV": null, "emission_width_at_300_K_eV": null}}, "structure": {"cell": {"a": 13.73, "b": 3.672, "c": 9.455, "beta": 95.85}, "sites": [["As", "4i", 0.1076, 0, 0.4223], ["As", "4i", 0.2938, 0, 0.8689], ["Se", "4i", 0.2672, 0, 0.3302], ["Se", "4i", 0.4758, 0, 0.7204], ["S", "4i", 0.1431, 0, 0.9568]], "relaxed_in": "r²SCAN+rVV10", "starting_structure": "a calculated one, made by putting other elements into a structure from the Materials Project or the Crystallography Open Database and relaxing it with the learned potential PET-OMat"}, "ground_state": {"method": "r²SCAN+rVV10", "program": "our DFT code", "energy_above_hull_meV_per_atom": 36, "magnetic_order": "none"}, "notes_on_the_results": {"notes": ["Aligned by the mean electrostatic potential, HSE06's valence-band top lies 0.15 eV below r²SCAN+rVV10's, and its conduction-band bottom 0.18 eV above r²SCAN+rVV10's, whose gap is 0.77 eV with the supercell's settings. Unless it is said below, a deep level stays put while those edges move, so its depth changes by that edge's shift.", "The level (+2/−2) takes more than one electron at once (negative U), and there the charge +1 lies 0.14 eV higher, 0 lies 0.09 eV higher and −1 lies 0.32 eV higher.", "At a charge of +2, its 3 nearest As (at first 2.49 to 2.99 Å away) move by up to 0.7 Å outwards and 0.2 Å inwards. At a charge of −2, one As atom nearby moves 1.5 Å towards the site, and then has 1 Se at 2.42 Å and 2 As at 2.50 to 2.54 Å.", "At a charge of 0 it or the atoms near it can rearrange, but the best such structure that was found misses being stable by 0.09 eV where it comes nearest: its 3 nearest As (at first 2.49 to 2.99 Å away) move about 0.05 Å inwards.", "These energies put the crystal 36 meV per atom above its competing phases of other formulas, so it is taken as level with them, which narrows the chemical potentials' range or fixes them.", "At a charge of +1 the defect can capture a hole from the valence-band top, which frees 0.69 eV. The atoms then move, by 6.9 amu^½ Å in mass-weighted distance, and give 0.53 eV to phonons, so the emission peaks at 0.16 eV. Of that relaxation, 0.09 eV is the correction for the cell's size, mostly for the ions' polarisation beyond it. The motion and its forces are only those within the cell. By the forces that set off that motion, the phonons' mean energy is 11 meV, and so the Huang–Rhys factor is 48. That makes the band 0.18 eV wide at half its height in the cold, and 0.39 eV at 300 K. The two states' parabolas cross 0.01 eV up, which is the classical barrier to capture without light. Any error in HSE06's gap passes into these energies. This capture is at the level (+2/+1), 0.69 eV above the valence-band top and 0.42 eV below the conduction-band bottom. That isn't among the levels above, since the state at a charge of +1 misses being stable by 0.14 eV where it comes nearest. In that state, with one unpaired electron and 53% of the atoms' spin on one As, its 3 nearest As (at first 2.49 to 2.99 Å away) move by up to 0.7 Å outwards and 0.2 Å inwards. Stiff modes rule the phonons' mean energy, so the Huang–Rhys factor is a lower bound. By these energies so much of what the capture frees goes to phonons that it would hardly give light, so its peak and width are only for information. In our tests in GaN, this method's emission peaks were 0.15 to 0.9 eV too low.", "With the Fermi level less than 0.02 eV below the conduction-band bottom its energy is below zero, so it would form until it had pushed the Fermi level back.", "The remaining notes are on the crystal's structure and ground state.", "Another structure of this formula, one from our own calculations in space group P1, whose strongest bonds, judged by their lengths, form layers, lies 34 meV per atom below the crystal.", "At its size, the gap in r²SCAN+rVV10 is typically 20 to 40% too narrow, by our tests, and can be under half the real one."]}, "run_times": {"this_property": ["Our DFT code, r²SCAN single point, 2 runs (10 atoms): 9 s (40 k-points) and 16 s (160 k-points) on 4 vCPUs (AMD EPYC).", "Our DFT code, r²SCAN single point with band energies (10 atoms, 108 k-points, bands at 159 k-points): 14 s on 16 vCPUs (AMD EPYC).", "Our DFT code, r²SCAN single point with band energies, 4 runs (10 atoms): from 14 s (108 k-points, bands at 20 k-points) to 19 s (96 k-points, bands at 4 k-points) on 4 vCPUs (AMD EPYC), summing to 66 s.", "Our DFT code, HSE06 single point with band energies (10 atoms, 81 k-points, bands at 10 k-points): 3.9 min on 16 vCPUs (AMD EPYC).", "Our DFT code, r²SCAN DFPT Γ-point phonons, permittivity and Born charges with their ground state (10 atoms, 108 k-points, 525-point k-mesh for the density and further k-points of its own for the field's response): 4.3 min on 16 vCPUs (AMD EPYC).", "Our DFT code, r²SCAN DFPT Γ-point phonons with their ground state (10 atoms, 432 k-points): 2.0 min on 16 vCPUs (AMD EPYC).", "pydefect, finite-size charge corrections, 17 runs: 2 to 3 s each on 4 vCPUs, summing to 40 s.", "Its runs, timed or not, include those on the perfect crystal, and any on an element, but not those behind its hull of competing phases."]}}